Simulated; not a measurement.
{"formula": "Sr2Cu3O4Br2", "space_group": "I4/mmm", "property": "surface energy and band edges", "of": {"face": "(1 0 3)", "terminations": ["Cu, with O2Br at 0.87 Å beneath it as cut", "O2Br, with Sr at 0.48 Å beneath it as cut"]}, "method": {"name": "r²SCAN on a slab", "program": "dft"}, "notes": ["The cut breaks 6.9 Sr–O (2.60 Å), 5.2 Cu–Br (3.37 Å), 3.4 Cu–O (1.93 Å) and 3.4 Sr–Br (3.18 Å) bonds per nm², for the two new faces together.", "The slab's two sides differ, so its energy and stress are their means, and any pair of numbers is in the order of the terminations.", "The slab is bare and stoichiometric. A learned potential (PET-OMat) chose its cut.", "The remaining notes are on the crystal's structure and ground state.", "r²SCAN can choose the wrong magnetic order, or give one to a crystal that really has none."], "caution": "Some of these results are doubtful; see the notes after them.", "structure": {"cell": {"a": 5.47, "c": 13.479}, "sites": [["Sr", "4e", 0, 0, 0.3705], ["Cu", "2a", 0, 0, 0], ["Cu", "4c", 0, 0.5, 0], ["O", "8h", 0.251, 0.251, 0], ["Br", "4d", 0, 0.5, 0.25]], "relaxed_in": "r²SCAN", "starting_structure": "a measured one from the Crystallography Open Database", "slab": {"atoms": 55, "thickness_A": 17.4, "surface_cell": {"a": 5.47, "b": 10.97, "gamma": 104.4}}}, "values": {"mean_surface_energy_J_per_m2": null, "ionisation_energy_eV": null, "electron_affinity_eV": null}, "ground_state": {"method": "r²SCAN", "program": "dft", "energy_above_hull_meV_per_atom": 10, "magnetic_order": "ferrimagnetic", "kind_of_order_is_decided_in_this_method": false}, "notes_on_the_results": {"notes": ["As cut, the slab seems to have an electric field inside, from a polar cut or from charge that passes between its sides, and it wasn't relaxed. Another termination of this face needn't have one. Such a field tilts a slab's levels, and makes its energy depend on its thickness. So its figures are unreliable, and none is given as a value.", "The remaining notes are on the crystal's structure and ground state.", "The magnetic order is undecided, since the lowest states are too close to rank with confidence.", "Without a U, the gap in r²SCAN of a compound with moments on an open d shell can be several times too narrow."], "on_the_method": {"known_error": "None applies, since it gives no value."}}, "run_times": {"this_property": ["The learned potential PET-OMat, first guess at the structure, which DFT may not use (11 atoms): 8 s on 4 vCPUs (Intel Xeon).", "The learned potential PET-OMat, screening and relaxations of candidate slabs, 3 runs (at most 96 atoms): from 98 s (1 face) to 5.7 min (12 faces) on 16 vCPUs (AMD EPYC), summing to 10 min.", "r²SCAN relaxation in a fixed cell, 7 runs (spin-polarised, cell with vacuum): from 24 s (22 atoms, 25 k-points, 4 steps) to 6.7 min (66 atoms, 25 k-points, 5 steps) on 16 vCPUs (AMD EPYC), summing to 24 min.", "r²SCAN single point, 15 runs (spin-polarised): from 22 s (22 atoms, 90 k-points) to 9.4 min (66 atoms, 49 k-points, cell with vacuum) on 16 vCPUs (AMD EPYC), summing to 42 min.", "r²SCAN single point, 4 runs (spin-polarised): from 19 s (22 atoms, 9 k-points, cell with vacuum) to 51 s (11 atoms, 180 k-points) on 4 vCPUs (AMD EPYC), summing to 2.5 min.", "r²SCAN single point with band energies, 2 runs (spin-polarised, cell with vacuum): 84 s (33 atoms, 36 k-points, bands at 28 k-points) and 7.2 min (110 atoms, 9 k-points, bands at 14 k-points) on 16 vCPUs (AMD EPYC).", "r²SCAN single point with band energies, 2 runs (11 atoms, bands at 1 k-point, spin-polarised): 9 s (32 k-points) and 17 s (147 k-points) on 4 vCPUs (AMD EPYC).", "HSE06 single point with band energies (11 atoms, 32 k-points, bands at 3 k-points, spin-polarised): 35 s on 16 vCPUs (AMD EPYC).", "HSE06 single point, 3 runs (spin-polarised, cell with vacuum): from 75 s (22 atoms, 9 k-points) to 8.9 min (44 atoms, 9 k-points) on 16 vCPUs (AMD EPYC), summing to 17 min.", "Together these used 28 vCPU-hours.", "These runs were for 4 cuts of its faces together."]}}